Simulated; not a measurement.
{"formula": "La2ZnSi", "space_group": "P2_1/m", "property": "Bader charges", "method": {"name": "r²SCAN, with Bader's analysis of the density", "program": "our DFT code", "known_error": "In our tests on over 100 crystals, our DFT code's and VASP's mean charges of an element differed by 0.01 e in the median, and by about 0.3 e at most, in perchlorates, where our DFT code's match a calculation with all the electrons."}, "notes": ["Sites are numbered by element in the order of the structure's list, and are given only where an element's atoms differ by 0.05 e or more.", "A Bader charge is not an oxidation state: in a salt it's usually smaller, and in an alloy it also counts how the atoms share the space.", "Our own script averages the atoms' charges, and gives any maximum of the density on a bond between two like atoms of a non-metal or metalloid to those atoms.", "Electrons between the atoms, as in an electride, count as an atom's unless the density has a maximum there."], "caution": "The crystal's structure or ground state is in some doubt; see the notes after the results.", "structure": {"cell": {"a": 6.169, "b": 4.18, "c": 8.824, "beta": 109.26}, "sites": [["La", "2e", 0.2085, 0.25, 0.4182], ["La", "2e", 0.7165, 0.25, 0.9379], ["Zn", "2e", 0.1706, 0.25, 0.7743], ["Si", "2e", 0.6425, 0.25, 0.292]], "relaxed_in": "r²SCAN", "starting_structure": "a calculated one from the Alexandria database"}, "values": {"mean_charges_e": {"La": 1.21, "Zn": -0.92, "Si": -1.51}, "charges_of_unlike_sites_e": {"La1": 1.27, "La2": 1.15}, "mean_basin_volumes_Å3": {"La": 26.7, "Zn": 24.3, "Si": 29.6}}, "ground_state": {"method": "r²SCAN", "program": "our DFT code", "energy_above_hull_meV_per_atom": 15, "magnetic_order": "ferromagnetic", "kind_of_order_is_decided_in_this_method": false}, "notes_on_the_results": {"notes": ["The remaining notes are on the crystal's structure and ground state.", "Learned potentials relaxed some other structures of this formula and put them higher, and DFT didn't calculate them, so one may still be lower.", "The magnetic order is undecided, since a rougher run with opposed spins, which are slight within the atomic spheres, ended near or below parallel spins and wasn't followed up. DFT often gives a metal weak moments that the real one lacks, so this one's may not be real."]}, "run_times": {"this_property": ["Our DFT code, r²SCAN single point with Bader charges, 2 runs (8 atoms, 420 k-points, spin-polarised): 63 to 70 s each on 16 vCPUs (AMD EPYC)."]}}